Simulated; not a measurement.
{"step": "Co(CH2CHCH2)(CO)2* → Co(CH2CHCH2)(CO)* + CO*", "face": "CoSi₂(111)", "about": "Part of a network of reactions for the thermal atomic layer deposition of CoSi2 on itself. The slab was cut from the crystal at rev-vdW-DF2's lattice (a = 5.349 Å), and is 10.7 Å thick, with its lowest 50% of atoms held and Si outermost. In rev-vdW-DF2 it had the lowest surface energy of 18 endings of 9 low-index faces that aren't polar, each in its smallest cell, at chemical potentials midway between those of the film's equilibria with its two neighbouring solids. In rev-vdW-DF2's tests of this slab with Cl, CO and an adatom, a finer k-mesh than the energies' moved an energy of adsorption by up to 0.02 eV (1.6%), a wider cell (where the site was the same) by 0.01 eV (1.2%), and more held layers by 0.09 eV (7.5%), where the percentages are of those energies' mean size.", "method": "Plane-wave PAW DFT in our DFT code. rev-vdW-DF2 made the structures and vibrations, from starts that learned potentials proposed, and r²SCAN+rVV10, optB88-vdW and RPBE are single points on those structures. optB88-vdW is close kin to rev-vdW-DF2, so their agreement shows little, and RPBE has no dispersion, so it binds large fragments too weakly. A star marks what is adsorbed. Each fragment is alone in its cell on a clean face, where a film that grows is crowded and rough. Energies are electronic, with no zero-point energy unless they say so. The slab is Co36Si72, with its lowest 54 atoms held, in a cell of 1.12 nm² by 27.5 Å, with a dipole correction. Its k-mesh is 2×2 shifted for structures and 3×3 shifted for energies, which are extrapolated from a Gaussian smearing of 0.2 eV. Each energy had a search for lower electronic states. rev-vdW-DF2's also tested for a magnet, and the other methods have spin only where it found one. Wavenumbers are with the slab held still, so by the reduced mass the stretch of a bond to one of its atoms is too low, by up to about half where that atom is much the lighter. Reactants and products are each at their lowest found, and apart, from runs that aren't among those timed here. Atoms count as bonded within 1.22 times the sum of their covalent radii plus 0.1 Å, and hollows of different stacking aren't told apart.", "search": "The learned potential PET-MAD began 18 scans and 40 guesses with the bonds half made, and refined the lowest, which it also tried at 24 other places. Another learned potential climbed from 32 copies of the lowest tops. DFT tried 4 of the lowest paths, and a lower one may exist. Moves between sites and conformers are taken to be faster than the step. One calculator jumped between all these structures, which is the likely cause of any warning on its trajectory's energy.", "known_errors": ["Against 15 barriers of small molecules on Ru, Rh, Ir and NiAl, derived from measurements (three are those of functionals that match molecular beams, one of them RPBE), the mean absolute error was 0.41 eV (46% of the mean size) in rev-vdW-DF2, 0.50 (55%) in r²SCAN+rVV10, 0.35 (39%) in optB88-vdW and 0.16 (18%) in RPBE. On average rev-vdW-DF2 put the 7 from the gas 0.56 eV (77%) too low, the 5 splittings on the surface 0.29 eV (31%) too low and the 3 recombinations 0.28 eV (22%) too high. In rev-vdW-DF2, 29 differences between them of over 0.2 eV (0.87 on average) were 58% off, and 86% had the right sign. So rev-vdW-DF2 missed our pass mark (0.2 eV and 25%, with differences under 50% off and 85% right in sign). RPBE met it. Trends between faces are barely tested. No measured case had a halogen, a precursor or a large ligand, or was on Mo or a silicide.", "In all 26 whole reactions that were checked against tabulated enthalpies (of metal halides, carbonyls and RuO₄), all four methods put the way from the gaseous precursor to the film too far uphill, by a mean 1.6 to 1.9 eV a molecule (47% to 57% of the mean size). Their spread doesn't show this error, and how it's shared among the steps is unknown.", "A random 162 steps were searched again on PET-MAD alone, about three times as hard and from another seed. In rev-vdW-DF2 its top was over 0.1 eV lower (about 14% of a typical barrier) in 24, and that much higher in 11. Only 10 of the lower ones were converged saddles that lead to the products, and those were at most 0.5 eV lower.", "As a test of the program alone, VASP made r²SCAN+rVV10 single points on the same structures for 1099 steps of smaller fragments without spin. Its barriers differed from our DFT code's by a mean 0.004 eV (0.6% of their mean size), and by at most 0.03."], "outcome": "On the lowest proposed path DFT found no saddle, and its start relaxed straight to the products. The top is no stationary point: DFT relaxed it with its reacting coordinates held where PET-MAD's path was highest, and with springs on any other bond within the adsorbate that was about to part.", "top_above_the_reactants_eV": {"r²SCAN+rVV10": 0.27, "optB88-vdW": 0.28, "RPBE": 0.26}, "reaction_energy_eV": {"rev-vdW-DF2": -1.14, "r²SCAN+rVV10": -1.2, "optB88-vdW": -1.01, "RPBE": -1.18, "range": "0.19 eV, 17% of their mean size (0.19 eV without RPBE)", "signs": "agree"}, "rates": {"about": "By transition-state theory, at kT/h over the highest in free energy of the top and the two sides, with no tunnelling, diffusion or count of equivalent paths. Where two fragments meet, a constant is per site, and is to be multiplied by both coverages. The adsorbate's atoms vibrate harmonically on a rigid slab, with imaginary modes and those under 50 cm⁻¹ raised to that, which understates the entropy of what is loosely bound.", "°C": [200, 300, 400], "forward": {"rev-vdW-DF2_zero_point_change_to_the_top_eV": -0.03, "rev-vdW-DF2_prefactor_over_the_top_at_300_°C_per_s": "6.6e+12", "log10_rate_constant_per_s": {"rev-vdW-DF2": [10.9, 11.3, 11.6], "r²SCAN+rVV10": [10.1, 10.6, 11.0], "optB88-vdW": [10.1, 10.6, 11.0], "RPBE": [10.3, 10.8, 11.1], "range": [0.8, 0.7, 0.6], "range_without_RPBE": [0.8, 0.7, 0.6]}}, "backward": {"rev-vdW-DF2_zero_point_change_to_the_top_eV": -0.02, "rev-vdW-DF2_prefactor_over_the_top_at_300_°C_per_s": "4.4e+12", "log10_rate_constant_per_s": {"rev-vdW-DF2": [-1.5, 1.0, 2.8], "r²SCAN+rVV10": [-2.9, -0.2, 1.7], "optB88-vdW": [-0.9, 1.5, 3.1], "RPBE": [-2.5, 0.2, 2.0], "range": [2.0, 1.7, 1.4], "range_without_RPBE": [2.0, 1.7, 1.4]}}}, "in_rev-vdW-DF2": {"apart": {"Co(CH2CHCH2)(CO)2*": "Co to 1 Co and 1 Si; C to 1 Si; C to 1 Co and 1 Si; O to 1 Si", "Co(CH2CHCH2)(CO)*": "Co to 3 Co and 4 Si; C to 1 Si; C to 1 Co", "CO*": "C to 1 Co"}, "along_the_path": {"top": {"eV_against_the_top_on_the_structures_mesh": 0.0, "parting_Co1–C12_Å": 1.95, "bonded": "Co to 3 Co and 4 Si; C to 1 Si (×2); C to 1 Co"}, "after": {"eV_against_the_top_on_the_structures_mesh": -0.33, "parting_Co1–C12_Å": 2.69, "bonded": "Co to 3 Co and 4 Si; C to 1 Si (×2); C to 1 Co"}}, "at_the_top": {"bonds_to_the_slab_Å": {"Co1–Si(s)": [2.3, 2.4, 2.46, 2.58], "Co1–Co(s)": [2.47, 2.71, 2.77], "C2–Si(s)": [1.92], "C10–Si(s)": [1.86], "C12–Co(s)": [1.89]}, "own_bonds_Å": {"Co1–C5": 2.19, "C2–C5": 1.5, "Co1–C7": 2.11, "C5–C7": 1.39, "C10–O11": 1.17, "Co1–C12": 1.95, "C12–O13": 1.19}, "bader_charge_e": -1.51, "bader_charges_e": {"Co1": 0.15, "C2": -0.59, "C5": -0.1, "C7": -0.12, "C10": 0.46, "O11": -1.06, "C12": 0.64, "O13": -1.1}, "work_function_eV": {"clean": 5.15, "with_it": 4.99}, "d_band_centre_of_the_bonded_atoms_when_clean_eV": -1.26, "largest_move_of_a_slab_atom_Å": 0.22, "wavenumbers_cm-1": "114i 50 85 99 110 125 175 192 218 240 279 326 347 375 400 409 424 438 447 543 686 767 890 921 945 1008 1055 1157 1238 1369 1389 1493 1740 1889 2944 3017 3034 3097 3126", "structure_Å": "Co1 0.00 0.00 0.92; C2 -0.06 -2.80 2.04; H3 -1.03 -3.27 2.25; H4 0.75 -3.47 2.37; C5 0.08 -1.42 2.59; H6 1.01 -1.20 3.11; C7 -0.98 -0.53 2.72; H8 -2.00 -0.87 2.51; H9 -0.89 0.34 3.38; C10 2.16 0.63 1.86; O11 2.51 0.50 2.96; C12 -0.12 1.89 1.40; O13 -0.28 2.50 2.41; Si(s) 0.08 -0.13 -1.47; Co(s) 0.14 2.03 -0.46; Co(s) 1.91 -1.25 -0.65; Co(s) -1.76 -1.26 -0.70; Si(s) -1.94 0.87 0.04; Si(s) 0.06 -2.46 0.15; Si(s) 2.10 0.91 0.02"}}, "notes": ["Another path has a saddle in rev-vdW-DF2, at +0.31 eV from this top."], "run_times": ["a search for a fragment's poses with the learned potential PET-MAD (121 atoms): 564 s on 16 vCPUs (AMD EPYC).", "a search for a step's saddles with the learned potential PET-MAD (121 atoms): 1,534 s on 16 vCPUs (AMD EPYC).", "rev-vdW-DF2 search for a saddle and its ends in our DFT code, with the learned potential PET-MAD choosing the steps, 2 runs (121 atoms): 1,392 to 3,114 s each on 16 vCPUs (AMD EPYC).", "rev-vdW-DF2 relaxation of a slab in our DFT code (108 atoms): 32 s on 16 vCPUs (AMD EPYC).", "rev-vdW-DF2 single point on a slab in our DFT code, with a search for lower electronic states, 3 runs (108 to 121 atoms): 19 to 430 s each on 16 vCPUs (AMD EPYC).", "r²SCAN+rVV10 single point on a slab in our DFT code, with a search for lower electronic states, 2 runs (108 to 121 atoms): 115 to 235 s each on 16 vCPUs (AMD EPYC).", "optB88-vdW single point on a slab in our DFT code, with a search for lower electronic states, 2 runs (108 to 121 atoms): 45 to 85 s each on 16 vCPUs (AMD EPYC).", "RPBE single point on a slab in our DFT code, with a search for lower electronic states, 2 runs (108 to 121 atoms): 34 to 68 s each on 16 vCPUs (AMD EPYC).", "searches for saddles and their ends with a learned potential, and not DFT (121 atoms): 27 s on one shared H100.", "rev-vdW-DF2 force constants of an adsorbate by finite differences in our DFT code, 3 runs (121 atoms): 510 to 808 s each on 16 vCPUs (AMD EPYC)."]}